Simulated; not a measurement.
{"fragment": "SiH2I", "formula": "SiH2I", "covered_by": "Cl*, 14 in the cell, or 9.1 a nm²", "face": "NbSi₂(10-12)", "about": "Part of a network of reactions for the thermal atomic layer deposition of NbSi2 on itself. The slab was cut from the crystal at rev-vdW-DF2's lattice (a = 4.810, c = 6.607 Å), and is 7.6 Å thick, with its lowest 52% of atoms held and Si outermost. In rev-vdW-DF2 it had the lowest surface energy, by only 1 to 3%, of 24 endings of 6 low-index faces that aren't polar, each in its smallest cell, at chemical potentials midway between those of the film's equilibria with its two neighbouring solids. In rev-vdW-DF2's tests of this slab with Cl, CO and an adatom, a finer k-mesh than the energies' moved an energy of adsorption by up to 0.006 eV (0.5%), a wider cell (where the site was the same) by 0.01 eV (1.0%), and more held layers by 0.03 eV (2.5%), where the percentages are of those energies' mean size.", "method": "Plane-wave PAW DFT in our DFT code. rev-vdW-DF2 made the structures and vibrations, from starts that learned potentials proposed, and r²SCAN+rVV10, optB88-vdW and RPBE are single points on those structures. optB88-vdW is close kin to rev-vdW-DF2, so their agreement shows little. RPBE has no dispersion, so it binds large fragments too weakly, to the slab and to each other. A star marks what is adsorbed. Energies are electronic, with no zero-point energy unless they say so. PET-MAD ran with D3 dispersion. The slab is Nb27Si60, with its lowest 45 atoms held, in a cell of 1.53 nm² by 25 Å, with a dipole correction. Its k-mesh is 2×2 shifted for structures and 3×3 shifted for energies, which are extrapolated from a Gaussian smearing of 0.2 eV. Each energy had a search for lower electronic states. rev-vdW-DF2's also tested for a magnet, and the other methods have spin only where it found one. In a bond or a structure the slab's atoms are marked (s) and the layer's (l), and z is from the slab's highest atom under the layer alone. Atoms count as bonded within 1.22 times the sum of their covalent radii plus 0.1 Å, and hollows of different stacking aren't told apart. Wavenumbers are with the slab held still, so by the reduced mass the stretch of a bond to one of its atoms is too low, by up to about half where that atom is much the lighter. The layer is held still too, so the stretch of a heavy atom's bond to one of its light atoms can be several times too low. The layer's copies are spectators, and whatever the equation names is added to them. Every structure has that same count, which stay whole on the slab but are arranged anew, and its energy is taken against the layer alone, as its own search arranged it, which needn't be the lowest way. What is added can squeeze the spectators into the rest of a small cell, which can cost more than on a wide face at this coverage. Only a metal atom that is added, bare or in a complex, may bond to spectators, and not if one of its ligands is their like. Any other bond to one counts as another species, and so as another step. Whether such a layer would form, or last at a process's temperature, isn't tested here.", "the_layer_alone_in_rev-vdW-DF2": {"copies_by_their_bonds": {"Cl to 1 Nb and 1 Si": 9, "Cl to 1 Si": 4, "Cl to 2 Nb": 1}, "it_rebuilds_the_face": "It moves atoms of the slab by up to about 1.6 Å."}, "known_errors": ["Against 9 binding energies of H, O and small molecules on Ru, Rh and Ir, derived from measurements, the mean absolute error was 0.33 eV (29% of the mean size) in rev-vdW-DF2, 0.49 (43%) in r²SCAN+rVV10, 0.33 (29%) in optB88-vdW and 0.29 (25%) in RPBE. In rev-vdW-DF2, all of them were too strong. RPBE's error is mostly that of NH₃ and two alkanes, which it binds too weakly or not at all. In rev-vdW-DF2, 7 differences between them of over 0.2 eV (0.61 on average) were 25% off, and 100% had the right sign. So rev-vdW-DF2 missed our pass mark (0.2 eV and 25%, with differences under 50% off and 85% right in sign). Trends between faces are barely tested. No measured case had a halogen, a precursor or a large ligand, or was on Mo or a compound.", "That check is of clean faces. Among spectators only two values were checked, water's binding among O on Ru and CO's barrier to burning among O on Rh (with 0.44 of a layer, against the measured 0.5), and the mean absolute error was 0.18 eV (20% of the mean size) in rev-vdW-DF2, 0.33 (37%) in r²SCAN+rVV10, 0.18 (21%) in optB88-vdW and 0.27 (30%) in RPBE. These are too few for a pass.", "A lower arrangement may exist. A fragment that is no step's reactant has seldom had such a start.", "Of 161 random states and tops on covered faces, a search twice as long from another seed found one lower by over 0.1 eV for 29 (18%), by 1.12 eV at most, and only a higher one for 25. It found one for 1 of the 2 that had none.", "In 14 random cases with no spin in the narrower cells, VASP's r²SCAN+rVV10 gave the saddles' heights over their two ends within 0.008 eV of this program's on average (1.0% of their mean size), and 0.04 eV at worst."], "search": "The learned potential PET-MAD relaxed 118 starts, and then 96 changes to the lowest. One more had DFT's state on the clean face, held while the spectators settled. Some were set aside, as a spectator rose out of contact with the slab (17 starts); it bonded to a spectator (14 starts); one of the slab's atoms left its site (5 starts); it broke up (3 starts). Another learned potential relaxed the lowest again. DFT relaxed 6 of the proposed structures.", "reaction": "SiH4(g) + HI(g) → SiH2I* + 1.5 H2(g)", "its_energy_eV": {"covered": {"rev-vdW-DF2": -0.91, "r²SCAN+rVV10": -0.88, "optB88-vdW": -1.05, "RPBE": 0.15, "range": "1.20 eV, 161% of their mean size (0.17 eV without RPBE)", "signs": "differ, but only by RPBE's"}, "clean": {"rev-vdW-DF2": -2.04, "r²SCAN+rVV10": -2.06, "optB88-vdW": -1.86, "RPBE": -1.18}}, "rise_from_the_clean_face_eV": {"rev-vdW-DF2": 1.13, "r²SCAN+rVV10": 1.19, "optB88-vdW": 0.82, "RPBE": 1.32, "range": "0.50 eV, 45% of their mean size (0.37 eV without RPBE)", "signs": "agree"}, "in_rev-vdW-DF2": {"bonded": "Si to 1 Si", "bonded_on_the_clean_face": "Si to 2 Nb and 2 Si; H to 1 Nb; I to 1 Nb and 1 Si", "bonds_to_the_slab_Å": {"Si1–Si(s)": [2.41]}, "own_bonds_Å": {"Si1–H2": 1.49, "Si1–H3": 1.48, "Si1–I4": 2.48}, "bader_charge_e": 0.05, "bader_charges_e": {"Si1": 1.78, "H2": -0.62, "H3": -0.62, "I4": -0.49}, "work_function_eV": {"the_layer_alone": 5.21, "with_it": 5.28}, "wavenumbers_cm-1": "26 49 65 114 244 351 427 654 719 872 2140 2200", "to_the_nearest_spectators_Å": ["Si1–Cl(l) 3.32", "I4–Cl(l) 3.55", "I4–Cl(l) 3.62"], "structure_Å": "Si1 0.00 0.00 2.00; H2 -1.12 0.81 2.57; H3 0.09 -1.33 2.66; I4 2.09 1.13 2.69; Si(s) -0.18 -0.11 -0.40; Cl(l) -2.60 -2.06 1.95; Cl(l) 2.08 3.31 -0.11; Cl(l) 4.81 2.17 0.53"}, "doubts": ["Some of these results are doubtful; see the notes after them."], "notes_on_the_results": {"doubts": ["SiH2I*, with the layer, moves an atom of the slab by about 1.54 Å, so it doesn't simply lie on the face as that was cut.", "SiH2I* on the clean face is 0.26 eV higher in rev-vdW-DF2 in the lowest pose found with no bond past the usual limit."]}, "run_times": ["a search for a fragment's layers with the learned potential PET-MAD (107 atoms): 3,596 s on 16 vCPUs (AMD EPYC).", "anneals by molecular dynamics, and relaxations with a learned potential, and not DFT (101 atoms): 86 s on one shared H100.", "relaxations with a learned potential, and not DFT, 2 runs (101 to 105 atoms): 1 s each on one shared H100.", "rev-vdW-DF2 relaxation of a slab in our DFT code, 11 runs (101 to 105 atoms): 79 to 244 s each on 16 vCPUs (AMD EPYC, Intel Xeon).", "rev-vdW-DF2 single point on a slab in our DFT code, with a search for lower electronic states, 5 runs (101 to 105 atoms): 35 to 250 s each on 16 vCPUs (AMD EPYC, Intel Xeon).", "a search for a fragment's poses with the learned potential PET-MAD (91 atoms): 212 s on 16 vCPUs (AMD EPYC).", "a search for a fragment's poses among spectators with the learned potential PET-MAD (105 atoms): 854 s on 16 vCPUs (Intel Xeon).", "a search for spectators' places around a held fragment with the learned potential PET-MAD (105 atoms): 254 s on 16 vCPUs (AMD EPYC).", "r²SCAN+rVV10 single point on a slab in our DFT code, with a search for lower electronic states, 2 runs (101 to 105 atoms): 139 to 215 s each on 16 vCPUs (AMD EPYC, Intel Xeon).", "optB88-vdW single point on a slab in our DFT code, with a search for lower electronic states, 2 runs (101 to 105 atoms): 52 to 57 s each on 16 vCPUs (AMD EPYC).", "RPBE single point on a slab in our DFT code, with a search for lower electronic states, 2 runs (101 to 105 atoms): 27 to 53 s each on 16 vCPUs (AMD EPYC).", "rev-vdW-DF2 force constants of an adsorbate by finite differences in our DFT code (105 atoms): 381 s on 16 vCPUs (AMD EPYC)."]}